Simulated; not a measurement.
{"material": "C2/m NbTe₂(20-1) on P6₃/mmc Zn(0001)", "family": "joints between two conductors", "design": {"substrate": "Zn", "film": "NbTe2", "fit": 1}, "method": "One abrupt interface between two stoichiometric slabs in vacuum, at 0 K, with the film strained to the substrate. Indices are on the axes of each space group's standard setting. Each crystal was relaxed beforehand in r²SCAN+rVV10 in VASP. The learned potential PET-MAD ranked its faces and endings, and with D3 chose the arrangement, and but for magnetic metals and some other magnets set the film's thinning and inner displacements and each slab's far face, which DFT holds as they are. r²SCAN+rVV10 in our DFT code (PAW, 480 eV, dipole correction) relaxed up to 6 Å on each side of the interface, and the same atoms of each slab alone, for up to three pairs of endings. The values are those of the pair with the highest work of separation less the cost of its two cuts, which is the potential's less what the bare slabs gain in DFT.", "check_against_measurements": {"summary": "The works were compared with published values for 30 pairs. The 6 pairs of solid elements, whose values rest on estimated surface energies, were 0.27 J/m² off (root mean square), but the 24 of a metal on a carbide, nitride or boride, mostly measured as liquid drops and then raised by 28% (the median by which the solid metals' calculated surface energies exceed their liquids' measured surface tensions), were 1.3 J/m² too high on average, and their differences hardly beat predicting none (1.15 against 1.26 J/m²). The work functions of 41 faces, nearly all of elements, were 0.31 eV off, and 0.11 eV too low on average. Works between other compounds, and the distance, are unchecked. About a fifth of the library was added after this comparison: most of its magnets, ordered alloys and semimetals, every crystal of over 24 atoms, and those with Pr, Nd or a noble gas.", "properties": {"work of separation": {"bar": "missed, with an error in a change of 1.18 J/m², against a bar of 0.45 and 1.44 for predicting no change", "least_change_taken_as_resolved": "1.45 J/m²"}, "contact potential": {"bar": "missed, with an error in a change of 0.41 eV, against a bar of 0.30 and 0.82 for predicting no change", "least_change_taken_as_resolved": "0.45 eV"}}}, "warnings": ["Nothing tests how far the two crystals would react in time, or whether this interface could be grown. Other faces, endings or oxygen contents can give very different values."], "substrate": {"formula": "Zn", "space_group": "P6_3/mmc", "lattice_lengths_A": [2.628, 2.628, 4.727], "face": "(0001)", "cells_in_the_ending": 1, "outer_planes_before_relaxing": "Zn, Zn at 2.4 Å", "bare_work_function_eV": 4.24}, "film": {"formula": "NbTe2", "space_group": "C2/m", "lattice_lengths_A": [14.805, 3.678, 9.427], "face": "(20-1)", "cells_in_the_ending": 1, "outer_planes_before_relaxing": "Te₂, Te at 0.6 Å, Nb₃ at 2.0 Å", "on_the_relaxed_bare_face": "each element's outermost atom lies at a depth of 0.0 Å for Te and 1.9 Å for Nb", "note": "The lattice lengths are the unstrained crystal's, and the bare levels the strained film's.", "bare_work_function_eV": 5.0}, "fit": "3 cells of NbTe₂(20-1) on 19 of Zn(0001), with [1-32] along [7-810], in 113.6 Å² and 149 atoms; the film is strained by +3.8% and +1.9% in the plane and −2.1% along its normal", "values": {"work_of_separation_J_per_m2": 0.6, "shortest_distance_across_A": 2.78, "contact_potential_eV": 0.76}, "standard_errors": {}, "definitions": {"work_of_separation_J_per_m2": "The energy to part the interface into two relaxed slabs, with the film still strained.", "shortest_distance_across_A": "The shortest distance between an atom of the substrate and one of the film.", "contact_potential_eV": "The film's work function less the substrate's, on the bare faces that join."}, "search": ["the learned potential PET-MAD, with D3's dispersion, relaxed 32 placings, and has a work of separation of 0.82 J/m² for this one", "Zn ends, before relaxing and in one cell of its face, in Zn, Zn at 2.4 Å", "NbTe₂ ends, before relaxing and in one cell of its face, in Te₂, Te at 0.6 Å, Nb₃ at 2.0 Å"], "other_endings": [], "bonding": "shortest distance across 2.78 Å (Te–Zn, the film's atom first); contacts within 1.17 times their covalent radii and 0.7 Å of both atoms' shortest: Te–Zn 6.2 per nm² at 2.78–3.03 Å", "structure": {"cell_A": [[-1.314, -11.379, 0.0], [9.197, -6.827, 0.0], [0.0, 0.0, 35.84]], "symbols": "Zn Zn Zn Zn Zn Zn Zn Zn Zn Zn Zn Zn Zn Zn Zn Zn Zn Zn Zn Zn Zn Zn Zn Zn Zn Zn Zn Zn Zn Zn Zn Zn Zn Zn Zn Zn Zn Zn Zn Zn Zn Zn Zn Zn Zn Zn Zn Zn Zn Zn Zn Zn Zn Zn Zn Zn Zn Zn Zn Zn Zn Zn Zn Zn Zn Zn Zn Zn Zn Zn Zn Zn Zn Zn Zn Zn Zn Zn Zn Zn Zn Zn Zn Zn Zn Zn Zn Zn Zn Zn Zn Zn Zn Zn Zn Te Te Te Nb Nb Nb Te Te Te Te Te Te Nb Nb Nb Te Te Te Te Te Te Nb Nb Nb Te Te Te Te Te Te Nb Nb Nb Te Te Te Te Te Te Nb Nb Nb Te Te Te Te Te Te Nb Nb Nb Te Te Te", "substrate_atoms": 95, "positions_from_the_learned_potential_A": [[3.93, -12.9, 6.62], [2.62, -12.14, 8.99], [3.94, -12.9, 11.29], [2.61, -12.15, 13.59], [3.87, -12.94, 15.93], [2.62, -10.62, 6.62], [1.31, -9.86, 8.99], [2.63, -10.62, 11.29], [1.3, -9.85, 13.62], [2.56, -10.63, 15.9], [1.31, -8.34, 6.62], [-0.0, -7.59, 8.99], [1.31, -8.34, 11.29], [0.01, -7.59, 13.56], [1.31, -8.33, 16.2], [7.88, -15.17, 6.62], [6.56, -14.41, 8.99], [7.88, -15.17, 11.29], [6.57, -14.41, 13.62], [7.88, -15.22, 15.9], [6.56, -12.9, 6.62], [5.25, -12.14, 8.99], [6.57, -12.9, 11.29], [5.25, -12.14, 13.61], [6.55, -12.88, 16.04], [5.25, -10.62, 6.62], [3.94, -9.86, 8.99], [5.26, -10.62, 11.29], [3.94, -9.86, 13.6], [5.25, -10.6, 15.97], [3.93, -8.34, 6.62], [2.62, -7.59, 8.99], [3.94, -8.34, 11.29], [2.63, -7.59, 13.62], [3.93, -8.35, 16.08], [2.62, -6.07, 6.62], [1.31, -5.31, 8.99], [2.63, -6.07, 11.29], [1.33, -5.29, 13.65], [2.67, -6.04, 15.94], [1.31, -3.79, 6.62], [-0.0, -3.04, 8.99], [1.31, -3.79, 11.29], [0.01, -3.03, 13.6], [1.35, -3.75, 16.01], [-0.01, -6.07, 6.62], [7.88, -12.14, 8.99], [-0.0, -6.07, 11.29], [7.88, -12.13, 13.6], [0.01, -6.08, 15.91], [7.88, -10.62, 6.62], [6.56, -9.86, 8.99], [7.88, -10.62, 11.29], [6.58, -9.86, 13.62], [7.9, -10.63, 16.03], [6.56, -8.34, 6.62], [5.25, -7.59, 8.99], [6.57, -8.34, 11.29], [5.25, -7.58, 13.63], [6.57, -8.28, 15.93], [5.25, -6.07, 6.62], [3.94, -5.31, 8.99], [5.26, -6.07, 11.29], [3.95, -5.29, 13.57], [5.29, -6.03, 15.97], [3.93, -3.79, 6.62], [2.62, -3.04, 8.99], [3.94, -3.79, 11.29], [2.65, -3.02, 13.65], [3.98, -3.8, 16.52], [1.31, -12.9, 6.62], [-0.0, -12.14, 8.99], [1.31, -12.9, 11.29], [0.01, -12.15, 13.62], [1.27, -12.88, 16.53], [-0.01, -10.62, 6.62], [7.88, -16.69, 8.99], [-0.0, -10.62, 11.29], [7.87, -16.7, 13.57], [-0.04, -10.64, 15.96], [-0.01, -1.52, 6.62], [7.88, -7.59, 8.99], [-0.0, -1.52, 11.29], [7.89, -7.56, 13.59], [-0.01, -1.48, 15.96], [7.88, -6.07, 6.62], [6.56, -5.31, 8.99], [7.88, -6.07, 11.29], [6.58, -5.31, 13.6], [7.88, -6.06, 16.62], [5.25, -15.17, 6.62], [3.94, -14.41, 8.99], [5.26, -15.17, 11.29], [3.92, -14.42, 13.62], [5.27, -15.19, 15.96], [0.07, -6.96, 29.22], [5.85, -15.18, 29.19], [6.67, -7.68, 28.68], [8.15, -12.09, 27.35], [7.99, -15.51, 27.32], [6.08, -5.27, 27.24], [4.49, -7.41, 25.93], [7.03, -13.6, 25.44], [6.72, -17.22, 25.39], [6.66, -7.72, 22.53], [0.1, -6.85, 22.63], [5.7, -15.29, 22.15], [5.36, -5.95, 20.79], [2.17, -7.08, 20.74], [8.1, -15.11, 20.71], [7.92, -5.94, 19.38], [4.35, -7.57, 18.95], [7.1, -13.44, 18.83], [6.2, -11.51, 29.22], [2.79, -12.9, 29.19], [3.6, -5.4, 28.68], [5.08, -9.82, 27.35], [4.92, -13.23, 27.32], [3.01, -3.0, 27.24], [1.43, -5.13, 25.93], [3.97, -11.32, 25.44], [3.65, -14.95, 25.39], [3.48, -5.5, 22.71], [6.3, -11.43, 22.63], [2.72, -13.05, 22.18], [2.45, -3.78, 20.82], [8.38, -11.74, 20.73], [5.15, -12.88, 20.69], [4.87, -3.64, 19.27], [1.32, -5.22, 18.85], [4.14, -11.19, 18.78], [3.14, -9.23, 29.22], [-0.28, -10.63, 29.19], [0.54, -3.13, 28.68], [2.01, -7.54, 27.35], [1.86, -10.96, 27.32], [-0.05, -0.72, 27.24], [7.56, -9.68, 25.93], [0.9, -9.05, 25.44], [0.59, -12.67, 25.39], [0.48, -3.24, 22.68], [3.28, -9.1, 22.54], [-0.29, -10.73, 22.07], [8.71, -8.37, 20.78], [5.46, -9.6, 20.72], [2.27, -10.73, 20.7], [0.62, -12.76, 19.3], [7.55, -9.78, 18.83], [0.95, -8.96, 18.98]], "relaxed_positions_A": [[3.93, -12.9, 6.62], [2.62, -12.14, 8.99], [3.94, -12.9, 11.29], [2.62, -12.15, 13.63], [3.87, -12.93, 16.0], [2.62, -10.62, 6.62], [1.31, -9.86, 8.99], [2.63, -10.62, 11.29], [1.31, -9.85, 13.66], [2.58, -10.63, 15.97], [1.31, -8.34, 6.62], [-0.0, -7.59, 8.99], [1.31, -8.34, 11.29], [0.02, -7.58, 13.6], [1.3, -8.32, 16.19], [7.88, -15.17, 6.62], [6.56, -14.41, 8.99], [7.88, -15.17, 11.29], [6.57, -14.4, 13.65], [7.87, -15.21, 15.92], [6.56, -12.9, 6.62], [5.25, -12.14, 8.99], [6.57, -12.9, 11.29], [5.26, -12.13, 13.64], [6.56, -12.88, 16.13], [5.25, -10.62, 6.62], [3.94, -9.86, 8.99], [5.26, -10.62, 11.29], [3.94, -9.86, 13.62], [5.23, -10.6, 16.01], [3.93, -8.34, 6.62], [2.62, -7.59, 8.99], [3.94, -8.34, 11.29], [2.64, -7.6, 13.63], [3.94, -8.33, 16.18], [2.62, -6.07, 6.62], [1.31, -5.31, 8.99], [2.63, -6.07, 11.29], [1.34, -5.29, 13.68], [2.67, -6.02, 15.97], [1.31, -3.79, 6.62], [-0.0, -3.04, 8.99], [1.31, -3.79, 11.29], [0.01, -3.03, 13.64], [1.36, -3.75, 16.07], [-0.01, -6.07, 6.62], [7.88, -12.14, 8.99], [0.0, -6.07, 11.29], [7.89, -12.13, 13.62], [0.01, -6.06, 15.95], [7.88, -10.62, 6.62], [6.56, -9.86, 8.99], [7.88, -10.62, 11.29], [6.59, -9.86, 13.65], [7.88, -10.6, 16.12], [6.56, -8.34, 6.62], [5.25, -7.59, 8.99], [6.57, -8.34, 11.29], [5.25, -7.57, 13.66], [6.58, -8.29, 15.95], [5.25, -6.07, 6.62], [3.94, -5.31, 8.99], [5.26, -6.07, 11.29], [3.95, -5.29, 13.6], [5.28, -6.02, 16.0], [3.93, -3.79, 6.62], [2.62, -3.04, 8.99], [3.94, -3.79, 11.29], [2.65, -3.02, 13.65], [4.0, -3.79, 16.67], [1.31, -12.9, 6.62], [-0.0, -12.14, 8.99], [1.31, -12.9, 11.29], [0.02, -12.15, 13.65], [1.26, -12.88, 16.64], [-0.01, -10.62, 6.62], [7.88, -16.69, 8.99], [0.0, -10.62, 11.29], [7.87, -16.7, 13.6], [-0.03, -10.64, 15.98], [-0.01, -1.52, 6.62], [7.88, -7.59, 8.99], [0.0, -1.52, 11.29], [7.89, -7.57, 13.61], [-0.01, -1.48, 15.98], [7.88, -6.07, 6.62], [6.56, -5.31, 8.99], [7.88, -6.07, 11.29], [6.58, -5.31, 13.63], [7.88, -6.06, 16.66], [5.25, -15.17, 6.62], [3.94, -14.41, 8.99], [5.26, -15.17, 11.29], [3.92, -14.42, 13.66], [5.26, -15.17, 15.99], [0.12, -6.89, 29.39], [5.91, -15.11, 29.36], [6.72, -7.61, 28.84], [8.2, -12.02, 27.51], [8.04, -15.44, 27.48], [6.13, -5.2, 27.4], [4.54, -7.33, 26.09], [7.08, -13.53, 25.61], [6.77, -17.15, 25.55], [6.62, -7.81, 22.79], [0.09, -6.88, 22.8], [5.73, -15.33, 22.3], [5.48, -6.07, 20.95], [2.13, -7.12, 20.91], [8.16, -15.16, 20.83], [7.95, -5.94, 19.43], [4.35, -7.6, 19.09], [7.08, -13.45, 18.98], [6.25, -11.44, 29.39], [2.84, -12.83, 29.36], [3.65, -5.33, 28.84], [5.13, -9.74, 27.51], [4.97, -13.16, 27.48], [3.06, -2.93, 27.4], [1.48, -5.06, 26.09], [4.02, -11.25, 25.61], [3.7, -14.87, 25.55], [3.51, -5.51, 22.83], [6.26, -11.46, 22.81], [2.67, -13.04, 22.32], [2.41, -3.79, 21.0], [8.37, -11.78, 20.92], [5.13, -12.94, 20.86], [4.84, -3.69, 19.43], [1.3, -5.23, 19.01], [4.07, -11.21, 18.99], [3.19, -9.16, 29.39], [-0.23, -10.55, 29.36], [0.59, -3.06, 28.84], [2.07, -7.47, 27.51], [1.91, -10.88, 27.48], [-0.0, -0.65, 27.4], [7.61, -9.61, 26.09], [0.95, -8.97, 25.61], [0.64, -12.6, 25.55], [0.44, -3.24, 22.84], [3.23, -9.12, 22.7], [-0.38, -10.77, 22.28], [8.61, -8.36, 20.94], [5.47, -9.6, 20.9], [2.09, -10.65, 20.84], [0.57, -12.78, 19.43], [7.51, -9.84, 18.99], [0.97, -8.89, 19.01]], "largest_force_eV_per_A": 0.065}, "run_times": ["structure search with the learned potential PET-MAD and D3 (149 atoms): 226 s on 16 vCPUs (Intel Xeon).", "r²SCAN+rVV10 relaxation of a slab in our DFT code, 3 runs (54 to 149 atoms): 31 to 595 s each on 16 vCPUs (AMD EPYC, Intel Xeon).", "r²SCAN+rVV10 single point of a slab in our DFT code (149 atoms): 528 s on 60 vCPUs (Intel Xeon).", "r²SCAN+rVV10 single point of a slab in our DFT code, 2 runs (54 to 95 atoms): 92 to 103 s each on 16 vCPUs (AMD EPYC, Intel Xeon)."]}